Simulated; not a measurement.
{"formula": "LaAm4N5", "space_group": "I4/m", "property": "magnetic ground state among collinear orders", "method": {"name": "r²SCAN", "program": "dft", "known_error": "On compounds of Ce, Yb and the actinides in our tests, it told rightly whether a magnet has a net moment or is an antiferromagnet in 29 of 41, and gave moments to 30 of 43 that have no magnetic order."}, "notes": ["The moments are spins alone, and a site's is that within a sphere whose radius is about 0.4 of its atom's shortest bond.", "A label such as N1 counts that element's sites, in the structure's order.", "The values with spin–orbit coupling rest on a further run, with no atom moved and the spins started along c. All the others leave it out.", "The polarisation is averaged over about 0.1 eV.", "Nearly all the compounds of Am from which the hull is built are copies of like elements' compounds, so a missing competing phase is likelier than usual.", "A partly filled 5f shell has several states in r²SCAN, and a calculation can end in one that is up to 0.1 eV per atom above the lowest, with another gap and another ranking of the magnetic orders. In our tests, r²SCAN's volumes for metals with moments on americium ran from 4 to 15% too large. In our tests against measurement, r²SCAN bound trivalent americium too weakly, by about 0.8 eV for each Am atom, and tetravalent by 0.4. So it can make americium divalent where it really isn't.", "The moments on americium are the spins alone, without the orbital moment. In trivalent americium, the usual kind, the orbital moment cancels the spin, so americium may really have no moment.", "The fillings of the 5f orbitals in these states weren't compared, so some of the difference between them may not be a coupling of the spins.", "r²SCAN can give a metal moments that are too large, or that the real one lacks, and can choose the wrong order."], "caution": "Some of these results are doubtful; see the notes after them.", "structure": {"cell": {"a": 7.987, "c": 5.078}, "sites": [["La", "2a", 0, 0, 0], ["Am", "8h", 0.1985, 0.4, 0], ["N", "2b", 0, 0, 0.5], ["N", "8h", 0.1108, 0.6857, 0]], "relaxed_in": "r²SCAN", "starting_structure": "a guess, made by putting other elements into another crystal's structure, with its cell estimated from like compounds, by learned potentials and a fit to DFT's volumes"}, "values": {"magnetic_order": "ferromagnetic", "kind_of_order_is_decided_in_this_method": true, "net_moment_μB_per_formula_unit": 24.0, "magnetisation_T": 1.73, "site_moments_μB": {"La": 0.08, "Am": 5.47, "N1": -0.25, "N2": -0.33}, "spin_polarisation_at_fermi_level_percent": 100, "whole_band_gap_of_the_insulating_spin_eV": 1.15, "with_spin_orbit": {"sizes_of_spin_moments_μB": {"Am": 5.25, "N": 0.28}, "net_spin_moment_μB_per_formula_unit": 23.34}, "without_it_on_the_same_k_points": {"sizes_of_spin_moments_μB": {"Am": 5.47, "N": 0.32}, "net_spin_moment_μB_per_formula_unit": 24.0}, "list_of_orders": [{"order": "parallel spins", "energy_meV_per_magnetic_atom": 0}, {"order": "spins opposed in none of the Am–Am pairs at 3.55 Å, half at 3.57 Å, 1/4 at 3.59 Å, none at 5.04 Å and 2/3 at 5.08 Å", "energy_meV_per_magnetic_atom": 101}, {"order": "spins opposed in none of the Am–Am pairs at 3.55 Å, none at 3.57 Å, half at 3.59 Å, half at 5.04 Å and 1/3 at 5.08 Å", "energy_meV_per_magnetic_atom": 102}, {"order": "spins opposed in half of the Am–Am pairs at 3.55 Å, half at 3.57 Å, 1/4 at 3.59 Å, half at 5.04 Å and 2/3 at 5.08 Å", "energy_meV_per_magnetic_atom": 128}, {"order": "spins opposed in half of the Am–Am pairs at 3.55 Å, half at 3.57 Å, half at 3.59 Å, all at 5.04 Å and all at 5.08 Å", "energy_meV_per_magnetic_atom": 205}]}, "ground_state": {"method": "r²SCAN", "program": "dft", "energy_above_hull_meV_per_atom": 23}, "notes_on_the_results": {"notes": ["By their coarse meshes of k-points, the list's energies can be several meV off.", "The crystal's relaxation began in space group I4 with 10 atoms in the primitive cell, and ended within 0.03 Å of the higher symmetry of space group I4/m.", "The pairs that N bridges at over 140° are Am–N–Am at 5.04 Å (174°) and 5.08 Å (174 to 180°).", "This is the lowest state found from 11 collinear starts. The list's distances and energies, per Am, are from rougher runs with fewer k-points, on the structure relaxed from parallel spins. With the two compared states relaxed and with the full k-points, the best other state of short period (spins opposed in none of the pairs at 3.55 Å, none at 3.57 Å, half at 3.59 Å, half at 5.04 Å and 1/3 at 5.08 Å) lies 91 meV per Am higher. An order that turns over less often, as with two layers up and two down, or unevenly, as with one spin in four, lies closer to parallel spins, at +83 meV per Am with the full k-points, but isn't counted as the best other state. The list leaves out further states, from +163 up.", "It is a half-metal, with its gap in the minority spin. DFT can miss strong correlation in the 5f bands of americium, so the real states at the Fermi level may be quite different.", "Spin–orbit coupling takes the ground state's density of states at the Fermi level from 0.74 to 0.98 per eV per atom. So large a change may come from a sharp peak, and is then unreliable."]}}